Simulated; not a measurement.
{"step": "cyclo[C(CHCH)CHCHCHCH]* → cyclo[C(CHC)CHCHCHCH]* + H*", "face": "RuAl(110)", "about": "Part of a network of reactions for the thermal atomic layer deposition of RuAl on itself. The slab was cut from the crystal at rev-vdW-DF2's lattice (a = 2.993 Å), and is 6.3 Å thick, with its lowest 50% of atoms held and Al and Ru outermost. In rev-vdW-DF2 its surface energy is 42% above that of the lowest face that was tried, (100), at chemical potentials midway between those of the film's equilibria with its two neighbouring solids. In rev-vdW-DF2's tests of this slab with Cl, CO and an adatom, a finer k-mesh than the energies' moved an energy of adsorption by up to 0.007 eV (0.4%), a wider cell (where the site was the same) by 0.01 eV (0.6%), and more held layers by 0.05 eV (2.7%), where the percentages are of those energies' mean size. The clean slab has no moment in rev-vdW-DF2, but r²SCAN+rVV10 has a magnetic state that is 1 meV an atom lower, which isn't used.", "method": "Plane-wave PAW DFT in our DFT code. rev-vdW-DF2 made the structures and vibrations, from starts that learned potentials proposed, and r²SCAN+rVV10, optB88-vdW and RPBE are single points on those structures. optB88-vdW is close kin to rev-vdW-DF2, so their agreement shows little, and RPBE has no dispersion, so it binds large fragments too weakly. A star marks what is adsorbed. Each fragment is alone in its cell on a clean face, where a film that grows is crowded and rough. Energies are electronic, with no zero-point energy unless they say so. The slab is Al32Ru32, with its lowest 32 atoms held, in a cell of 1.01 nm² by 22.5 Å, with a dipole correction. Its k-mesh is 2×2 shifted for structures and 3×3 for energies, which are extrapolated from a Gaussian smearing of 0.2 eV. Each energy had a search for lower electronic states. rev-vdW-DF2's also tested for a magnet, and the other methods have spin only where it found one. Wavenumbers are with the slab held still, so by the reduced mass the stretch of a bond to one of its atoms is too low, by up to about half where that atom is much the lighter. Reactants and products are each at their lowest found, and apart, from runs that aren't among those timed here. Atoms count as bonded within 1.22 times the sum of their covalent radii plus 0.1 Å, and hollows of different stacking aren't told apart.", "search": "The learned potential PET-MAD began 18 scans and 40 guesses with the bonds half made, and refined the lowest, which it also tried at 24 other places. Another learned potential climbed from 32 copies of the lowest tops. DFT tried 2 of the lowest paths, and a lower one may exist. Moves between sites and conformers are taken to be faster than the step. One calculator jumped between all these structures, which is the likely cause of any warning on its trajectory's energy.", "known_errors": ["Against 15 barriers of small molecules on Ru, Rh, Ir and NiAl, derived from measurements (three are those of functionals that match molecular beams, one of them RPBE), the mean absolute error was 0.41 eV (46% of the mean size) in rev-vdW-DF2, 0.50 (55%) in r²SCAN+rVV10, 0.35 (39%) in optB88-vdW and 0.16 (18%) in RPBE. On average rev-vdW-DF2 put the 7 from the gas 0.56 eV (77%) too low, the 5 splittings on the surface 0.29 eV (31%) too low and the 3 recombinations 0.28 eV (22%) too high. In rev-vdW-DF2, 29 differences between them of over 0.2 eV (0.87 on average) were 58% off, and 86% had the right sign. So rev-vdW-DF2 missed our pass mark (0.2 eV and 25%, with differences under 50% off and 85% right in sign). RPBE met it. Trends between faces are barely tested. No measured case had a halogen, a precursor or a large ligand, or was on Mo or a silicide.", "A random 162 steps were searched again on PET-MAD alone, about three times as hard and from another seed. In rev-vdW-DF2 its top was over 0.1 eV lower (about 14% of a typical barrier) in 24, and that much higher in 11. Only 10 of the lower ones were converged saddles that lead to the products, and those were at most 0.5 eV lower.", "As a test of the program alone, VASP made r²SCAN+rVV10 single points on the same structures for 1099 steps of smaller fragments without spin. Its barriers differed from our DFT code's by a mean 0.004 eV (0.6% of their mean size), and by at most 0.03."], "outcome": "The top is a saddle that was converged on DFT's forces, with a negative curvature along its mode. DFT relaxations from its two sides gave the structures before and after it. Those could stop at 0.05 eV/Å, so either may be a shelf and no true minimum.", "top_above_the_reactants_eV": {"rev-vdW-DF2": 0.59, "r²SCAN+rVV10": 0.51, "optB88-vdW": 0.68, "RPBE": 0.64, "range": "0.17 eV, 28% of their mean size (0.17 eV without RPBE)"}, "reaction_energy_eV": {"rev-vdW-DF2": -0.06, "r²SCAN+rVV10": -0.18, "optB88-vdW": -0.02, "RPBE": -0.02, "range": "0.16 eV, of values near zero (0.16 eV without RPBE)", "signs": "too near zero to tell"}, "rates": {"about": "By transition-state theory, at kT/h over the highest in free energy of the top and the two sides, with no tunnelling, diffusion or count of equivalent paths. Where two fragments meet, a constant is per site, and is to be multiplied by both coverages. The adsorbate's atoms vibrate harmonically on a rigid slab, with imaginary modes and those under 50 cm⁻¹ raised to that, which understates the entropy of what is loosely bound.", "°C": [200, 300, 400], "forward": {"rev-vdW-DF2_zero_point_change_to_the_top_eV": -0.15, "rev-vdW-DF2_prefactor_over_the_top_at_300_°C_per_s": "7.5e+12", "log10_rate_constant_per_s": {"rev-vdW-DF2": [8.2, 9.0, 9.7], "r²SCAN+rVV10": [9.0, 9.7, 10.3], "optB88-vdW": [7.1, 8.2, 9.0], "RPBE": [7.6, 8.6, 9.3], "range": [1.9, 1.5, 1.3], "range_without_RPBE": [1.9, 1.5, 1.3]}}, "backward": {"rev-vdW-DF2_zero_point_change_to_the_top_eV": -0.02, "rev-vdW-DF2_prefactor_over_the_top_at_300_°C_per_s": "4.7e+12", "log10_rate_constant_per_s": {"rev-vdW-DF2": [5.9, 7.1, 8.0], "r²SCAN+rVV10": [5.5, 6.8, 7.7], "optB88-vdW": [5.4, 6.7, 7.6], "RPBE": [5.8, 7.0, 7.9], "range": [0.5, 0.4, 0.4], "range_without_RPBE": [0.5, 0.4, 0.4]}}}, "in_rev-vdW-DF2": {"apart": {"cyclo[C(CHCH)CHCHCHCH]*": "C to 2 Ru; C to 1 Ru (×4); C to 1 Al; C to 1 Al and 1 Ru", "cyclo[C(CHC)CHCHCHCH]*": "C to 1 Al and 2 Ru; C to 1 Ru (×4); C to 1 Al; C to 1 Al and 1 Ru", "H*": "H to 2 Ru"}, "along_the_path": {"before": {"eV_against_the_top_on_the_structures_mesh": -0.58, "parting_C1–H2_Å": 1.1, "bonded": "C to 2 Ru; C to 1 Ru (×4); C to 1 Al; C to 1 Al and 1 Ru"}, "top": {"eV_against_the_top_on_the_structures_mesh": 0.0, "parting_C1–H2_Å": 1.44, "bonded": "C to 1 Al and 2 Ru; H to 1 Ru; C to 1 Ru (×4); C to 1 Al and 1 Ru (×2)"}, "after": {"eV_against_the_top_on_the_structures_mesh": -0.76, "parting_C1–H2_Å": 2.9, "bonded": "C to 1 Al and 2 Ru; H to 2 Ru; C to 1 Ru (×4); C to 1 Al; C to 1 Al and 1 Ru"}}, "at_the_top": {"bonds_to_the_slab_Å": {"C1–Ru(s)": [1.94, 1.99], "C1–Al(s)": [2.35], "H2–Ru(s)": [1.71], "C3–Ru(s)": [2.38], "C5–Al(s)": [2.34], "C5–Ru(s)": [2.49], "C6–Ru(s)": [2.23], "C6–Al(s)": [2.52], "C8–Ru(s)": [2.2], "C10–Ru(s)": [2.28], "C12–Ru(s)": [2.16]}, "own_bonds_Å": {"C1–C3": 1.42, "C3–C5": 1.49, "C5–C6": 1.51, "C6–C8": 1.44, "C8–C10": 1.49, "C5–C12": 1.45, "C10–C12": 1.44}, "bader_charge_e": -1.33, "bader_charges_e": {"C1": -0.6, "C3": -0.12, "C5": -0.24, "C6": -0.2, "C8": -0.14, "C10": -0.17, "C12": -0.11}, "work_function_eV": {"clean": 4.91, "with_it": 4.17}, "d_band_centre_of_the_bonded_atoms_when_clean_eV": -0.83, "largest_move_of_a_slab_atom_Å": 0.22, "wavenumbers_cm-1": "725i 113 150 171 275 307 356 370 418 430 488 518 561 583 656 707 741 766 779 786 869 894 924 986 1025 1116 1142 1182 1221 1266 1292 1333 1346 1743 3034 3053 3065 3077 3097", "structure_Å": "C1 0.00 0.00 1.36; H2 0.62 1.21 1.82; C3 0.14 -1.24 2.04; H4 -0.54 -1.54 2.84; C5 1.48 -1.88 1.98; C6 2.74 -1.04 2.00; H7 2.70 -0.08 2.52; C8 3.85 -1.95 2.13; H9 4.72 -1.70 2.73; C10 3.28 -3.33 2.17; H11 3.85 -4.17 2.56; C12 1.84 -3.25 2.28; H13 1.18 -3.99 2.73; Al(s) 1.47 -0.99 -0.18; Ru(s) -1.21 -0.96 0.09; Ru(s) 0.44 1.43 0.13; Ru(s) 2.21 -3.43 0.16; Ru(s) 3.98 -1.01 0.15"}}, "run_times": ["a search for a fragment's poses with the learned potential PET-MAD (77 atoms): 454 s on 16 vCPUs (AMD EPYC).", "a search for a step's saddles with the learned potential PET-MAD (77 atoms): 265 s on 16 vCPUs (Intel Xeon).", "rev-vdW-DF2 search for a saddle and its ends in our DFT code, with the learned potential PET-MAD choosing the steps (77 atoms): 577 s on 16 vCPUs (AMD EPYC).", "rev-vdW-DF2 relaxation of a slab in our DFT code (64 atoms): 22 s on 16 vCPUs (AMD EPYC).", "rev-vdW-DF2 single point on a slab in our DFT code, with a search for lower electronic states, 3 runs (64 to 77 atoms): 40 to 566 s each on 16 vCPUs (Intel Xeon).", "r²SCAN+rVV10 single point on a slab in our DFT code, with a search for lower electronic states, 2 runs (64 to 77 atoms): 60 to 95 s each on 16 vCPUs (AMD EPYC).", "optB88-vdW single point on a slab in our DFT code, with a search for lower electronic states, 2 runs (64 to 77 atoms): 61 to 81 s each on 16 vCPUs (Intel Xeon).", "RPBE single point on a slab in our DFT code, with a search for lower electronic states, 2 runs (64 to 77 atoms): 22 to 30 s each on 16 vCPUs (AMD EPYC, Intel Xeon).", "searches for saddles and their ends with a learned potential, and not DFT (77 atoms): 21 s on one shared H100.", "rev-vdW-DF2 force constants of an adsorbate by finite differences in our DFT code, 3 runs (77 atoms): 315 to 404 s each on 16 vCPUs (AMD EPYC, Intel Xeon)."]}